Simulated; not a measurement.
{"step": "Ti(N(CH3)2)2Cl2* → Ti(CH3NCH2)(N(CH3)2)Cl2* + H*", "face": "TiN(100)", "about": "Part of a network of reactions for the thermal atomic layer deposition of TiN on itself. The slab was cut from the crystal at rev-vdW-DF2's lattice (a = 4.230 Å), and is 6.4 Å thick, with its lowest 50% of atoms held and N and Ti outermost. In rev-vdW-DF2 it had the lowest surface energy of 6 endings with the film's own formula, of 6 low-index faces that aren't polar, each in its smallest cell. In rev-vdW-DF2's tests of this slab with Cl, CO and an adatom, a finer k-mesh than the energies' moved an energy of adsorption by up to 0.03 eV (1.4%), a wider cell (where the site was the same) by 0.010 eV (0.5%), and more held layers by 0.12 eV (6.2%), where the percentages are of those energies' mean size. Its low work function can bring the program's warning of density in the vacuum, but 7.5 Å more vacuum moved the energies of NH₃, NH₂ and Br by under 0.001 eV (0.1% of their binding). Vibrations are taken on a rigid slab, so by the reduced mass the stretch of a bond to one of its N, other than H's, can be a quarter or more too low.", "method": "Plane-wave PAW DFT in our DFT code. rev-vdW-DF2 made the structures and vibrations, from starts that learned potentials proposed, and r²SCAN+rVV10, optB88-vdW and RPBE are single points on those structures. optB88-vdW is close kin to rev-vdW-DF2, so their agreement shows little, and RPBE has no dispersion, so it binds large fragments too weakly. A star marks what is adsorbed. Each fragment is alone in its cell on a clean face, where a film that grows is crowded and rough. Energies are electronic, with no zero-point energy unless they say so. The slab is Ti48N48, with its lowest 48 atoms held, in a cell of 1.07 nm² by 25 Å, with a dipole correction. Its k-mesh is 2×2 shifted for structures and 3×3 for energies, which are extrapolated from a Gaussian smearing of 0.2 eV. Each energy had a search for lower electronic states. rev-vdW-DF2's also tested for a magnet, and the other methods have spin only where it found one. Wavenumbers are with the slab held still, so by the reduced mass the stretch of a bond to one of its atoms is too low, by up to about half where that atom is much the lighter. Reactants and products are each at their lowest found, and apart, from runs that aren't among those timed here. For a metal complex that any cycle doses, a whole silane, H2, O2, O3 and N2O, that is only among the forms in which it lands from the gas. Free molecules and solids were relaxed in rev-vdW-DF2 too, in cells and meshes of their own, and each method has one cutoff for them and the slab. Atoms count as bonded within 1.22 times the sum of their covalent radii plus 0.1 Å, and hollows of different stacking aren't told apart.", "search": "The learned potential PET-MAD began 18 scans and 40 guesses with the bonds half made, and refined the lowest, which it also tried at 24 other places. Another learned potential climbed from 32 copies of the lowest tops. DFT tried 3 of the lowest paths, and a lower one may exist. Moves between sites and conformers are taken to be faster than the step. One calculator jumped between all these structures, which is the likely cause of any warning on its trajectory's energy.", "known_errors": ["Against 15 barriers of small molecules on Ru, Rh, Ir and NiAl, derived from measurements (three are those of functionals that match molecular beams, one of them RPBE), the mean absolute error was 0.41 eV (46% of the mean size) in rev-vdW-DF2, 0.50 (55%) in r²SCAN+rVV10, 0.35 (39%) in optB88-vdW and 0.16 (18%) in RPBE. On average rev-vdW-DF2 put the 7 from the gas 0.56 eV (77%) too low, the 5 splittings on the surface 0.29 eV (31%) too low and the 3 recombinations 0.28 eV (22%) too high. In rev-vdW-DF2, 29 differences between them of over 0.2 eV (0.87 on average) were 58% off, and 86% had the right sign. So rev-vdW-DF2 missed our pass mark (0.2 eV and 25%, with differences under 50% off and 85% right in sign). RPBE met it. Trends between faces are barely tested. No measured case had a halogen, a precursor or a large ligand, or was on Mo or a silicide.", "In all 26 whole reactions that were checked against tabulated enthalpies (of metal halides, carbonyls and RuO₄), all four methods put the way from the gaseous precursor to the film too far uphill, by a mean 1.6 to 1.9 eV a molecule (47% to 57% of the mean size). Their spread doesn't show this error, and how it's shared among the steps is unknown.", "A random 162 steps were searched again on PET-MAD alone, about three times as hard and from another seed. In rev-vdW-DF2 its top was over 0.1 eV lower (about 14% of a typical barrier) in 24, and that much higher in 11. Only 10 of the lower ones were converged saddles that lead to the products, and those were at most 0.5 eV lower.", "As a test of the program alone, VASP made r²SCAN+rVV10 single points on the same structures for 1099 steps of smaller fragments without spin. Its barriers differed from our DFT code's by a mean 0.004 eV (0.6% of their mean size), and by at most 0.03."], "outcome": "The top is a saddle that was converged on DFT's forces, with a negative curvature along its mode. DFT relaxations from its two sides gave the structures before and after it. Those could stop at 0.05 eV/Å, so either may be a shelf and no true minimum.", "top_above_the_reactants_eV": {"rev-vdW-DF2": 1.7, "r²SCAN+rVV10": 1.84, "optB88-vdW": 1.74, "RPBE": 1.34, "range": "0.50 eV, 30% of their mean size (0.14 eV without RPBE)"}, "top_above_the_free_molecule_eV": {"rev-vdW-DF2": -1.68, "r²SCAN+rVV10": -2.09, "optB88-vdW": -1.88, "RPBE": 0.7, "range": "2.79 eV, 176% of their mean size (0.41 eV without RPBE)", "signs": "differ, but only by RPBE's"}, "reaction_energy_eV": {"rev-vdW-DF2": 1.1, "r²SCAN+rVV10": 0.97, "optB88-vdW": 1.06, "RPBE": 0.81, "range": "0.29 eV, 29% of their mean size (0.13 eV without RPBE)", "signs": "agree"}, "rates": {"about": "By transition-state theory, at kT/h over the highest in free energy of the top and the two sides, with no tunnelling, diffusion or count of equivalent paths. Where two fragments meet, a constant is per site, and is to be multiplied by both coverages. The adsorbate's atoms vibrate harmonically on a rigid slab, with imaginary modes and those under 50 cm⁻¹ raised to that, which understates the entropy of what is loosely bound.", "°C": [200, 300, 400], "forward": {"rev-vdW-DF2_zero_point_change_to_the_top_eV": -0.18, "rev-vdW-DF2_prefactor_over_the_top_at_300_°C_per_s": "3.9e+13", "log10_rate_constant_per_s": {"rev-vdW-DF2": [-2.7, 0.2, 2.3], "r²SCAN+rVV10": [-4.2, -1.0, 1.3], "optB88-vdW": [-3.1, -0.1, 2.0], "RPBE": [1.2, 3.4, 5.0], "range": [5.4, 4.4, 3.7], "range_without_RPBE": [1.5, 1.2, 1.0]}}, "backward": {"rev-vdW-DF2_zero_point_change_to_the_top_eV": 0.03, "rev-vdW-DF2_prefactor_over_the_top_at_300_°C_per_s": "7.7e+12", "log10_rate_constant_per_s": {"rev-vdW-DF2": [6.2, 7.4, 8.2], "r²SCAN+rVV10": [3.3, 5.0, 6.2], "optB88-vdW": [5.4, 6.7, 7.6], "RPBE": [6.9, 7.9, 8.7], "range": [3.6, 2.9, 2.5], "range_without_RPBE": [2.9, 2.4, 2.0]}}, "from_the_gas": {"about": "Of an ideal gas that is trapped at every collision, and then either leaves or takes this step, on 15 sites a nm².", "collisions_per_site_and_s_at_10_Pa": [5600.0, 5100.0, 4700.0], "log10_chance_per_collision": {"rev-vdW-DF2": [0.0, 0.0, 0.0], "r²SCAN+rVV10": [0.0, 0.0, 0.0], "optB88-vdW": [0.0, 0.0, 0.0], "RPBE": [-15.3, -14.0, -13.1], "range": [15.3, 14.0, 13.1], "range_without_RPBE": [0.0, 0.0, 0.0]}}}, "in_rev-vdW-DF2": {"apart": {"Ti(N(CH3)2)2Cl2*": "Ti to 1 N and 4 Ti; N to 1 Ti (×2); Cl to 1 Ti (×2)", "Ti(CH3NCH2)(N(CH3)2)Cl2*": "Ti to 1 N and 4 Ti; C to 1 Ti; N to 1 Ti; Cl to 1 Ti (×2)", "H*": "H to 1 Ti"}, "along_the_path": {"before": {"eV_against_the_top_on_the_structures_mesh": -1.69, "parting_C11–H14_Å": 1.09, "bonded": "Ti to 1 N and 4 Ti; N to 1 Ti (×2); Cl to 1 Ti (×2)"}, "top": {"eV_against_the_top_on_the_structures_mesh": 0.0, "parting_C11–H14_Å": 1.74, "bonded": "Ti to 1 N and 4 Ti; N to 1 Ti; H to 1 Ti; Cl to 1 Ti (×2)"}, "after": {"eV_against_the_top_on_the_structures_mesh": -0.54, "parting_C11–H14_Å": 2.82, "bonded": "Ti to 1 N and 4 Ti; N to 1 Ti; H to 1 Ti; Cl to 1 Ti (×2)"}}, "at_the_top": {"bonds_to_the_slab_Å": {"Ti1–N(s)": [2.05], "Ti1–Ti(s)": [2.99, 3.05, 3.08, 3.09], "N6–Ti(s)": [2.22], "H14–Ti(s)": [2.04], "Cl20–Ti(s)": [2.47], "Cl21–Ti(s)": [2.46]}, "own_bonds_Å": {"Ti1–N6": 2.16, "C2–N6": 1.47, "N6–C7": 1.47, "Ti1–C11": 2.47, "Ti1–H14": 1.93, "Ti1–N15": 2.17, "C11–N15": 1.33, "N15–C16": 1.46, "Ti1–Cl20": 2.42, "Ti1–Cl21": 2.42}, "bader_charge_e": -0.74, "bader_charges_e": {"Ti1": 1.75, "C2": 0.3, "N6": -1.15, "C7": 0.3, "C11": 0.47, "N15": -1.12, "C16": 0.34, "Cl20": -0.66, "Cl21": -0.66}, "work_function_eV": {"clean": 3.17, "with_it": 3.46}, "d_band_centre_of_the_bonded_atoms_when_clean_eV": 0.79, "largest_move_of_a_slab_atom_Å": 0.18, "wavenumbers_cm-1": "353i 59 75 84 94 125 144 162 178 182 190 201 202 225 237 255 262 264 284 296 317 325 343 408 434 490 507 598 905 920 944 1012 1061 1067 1076 1086 1107 1142 1195 1198 1225 1343 1368 1391 1395 1420 1426 1437 1439 1444 1451 1477 2812 2821 2889 2896 2902 2930 2950 3020 3059 3063 3067", "structure_Å": "Ti1 0.00 0.00 2.13; C2 3.02 -0.54 2.83; H3 4.07 -0.27 2.62; H4 2.91 -0.58 3.94; H5 2.82 -1.54 2.44; N6 2.11 0.46 2.25; C7 2.52 1.75 2.82; H8 1.90 2.57 2.46; H9 2.46 1.73 3.93; H10 3.59 1.95 2.57; C11 -1.83 -0.61 3.69; H12 -2.79 -0.12 3.91; H13 -1.88 -1.67 3.42; H14 -1.91 -0.28 1.99; N15 -0.69 -0.13 4.19; C16 -0.79 0.97 5.13; H17 -1.69 1.59 4.98; H18 -0.83 0.55 6.15; H19 0.10 1.62 5.07; Cl20 0.41 -2.36 2.42; Cl21 -0.64 2.32 2.41; Ti(s) -0.44 2.16 -0.04; Ti(s) -2.15 -0.39 -0.04; Ti(s) 0.40 -2.11 -0.03; Ti(s) 2.08 0.46 0.03; N(s) -0.02 0.03 0.08"}}, "run_times": ["a search for a fragment's poses with the learned potential PET-MAD (117 atoms): 1,546 s on 16 vCPUs (AMD EPYC).", "a search for a step's saddles with the learned potential PET-MAD (117 atoms): 843 s on 16 vCPUs (Intel Xeon).", "rev-vdW-DF2 search for a saddle and its ends in our DFT code, with the learned potential PET-MAD choosing the steps, 2 runs (117 atoms): 430 to 2,700 s each on 16 vCPUs (AMD EPYC).", "rev-vdW-DF2 relaxation of a slab in our DFT code (96 atoms): 72 s on 16 vCPUs (Intel Xeon).", "rev-vdW-DF2 single point on a slab in our DFT code, with a search for lower electronic states, 2 runs (96 atoms): 53 to 339 s each on 16 vCPUs (AMD EPYC, Intel Xeon).", "r²SCAN+rVV10 single point on a slab in our DFT code, with a search for lower electronic states, 2 runs (96 to 117 atoms): 141 to 345 s each on 16 vCPUs (AMD EPYC, Intel Xeon).", "optB88-vdW single point on a slab in our DFT code, with a search for lower electronic states, 2 runs (96 to 117 atoms): 53 to 193 s each on 16 vCPUs (AMD EPYC, Intel Xeon).", "RPBE single point on a slab in our DFT code, with a search for lower electronic states, 2 runs (96 to 117 atoms): 61 to 125 s each on 16 vCPUs (AMD EPYC, Intel Xeon).", "searches for saddles and their ends with a learned potential, and not DFT (117 atoms): 19 s on one shared H100.", "rev-vdW-DF2 single point on a slab in our DFT code, with a search for lower electronic states (117 atoms): 254 s on 32 vCPUs (AMD EPYC).", "rev-vdW-DF2 force constants of an adsorbate by finite differences in our DFT code, 4 runs (117 atoms): 873 to 4,176 s each on 16 vCPUs (AMD EPYC, Intel Xeon)."]}